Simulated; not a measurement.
{"formula": "KSb", "space_group": "P2_1/c", "property": "relaxed structure and ground state", "method": {"name": "BLYP", "program": "dft", "in_general": "The crystal is relaxed with density functional theory in a plane-wave PAW code, using BLYP, a GGA functional, with spin. DFT starts from a learned potential's guess (PET-MAD or PET-OMat) where that lies near the starting structure, and from the starting structure too where the guess goes far. A few collinear magnetic orders are tried wherever a moment survives, and the relaxation keeps the starting symmetry unless such an order lowers it. All this is at 0 K, for perfectly ordered crystals, without zero-point energy, spin–orbit coupling, a Hubbard U or long-range dispersion forces."}, "values": {"volume_Å3_per_atom": 42.34, "density_g_per_cm3": 3.15, "formation_energy_eV_per_atom": -0.518, "band_gap_eV": 0.61, "least_direct_gap_eV": 0.62, "magnetic_order": "none"}, "structure": {"cell": {"a": 7.475, "b": 7.223, "c": 13.848, "beta": 115.05}, "sites": [["K", "4e", 0.2185, 0.1025, 0.3289], ["K", "4e", 0.2464, 0.6657, 0.5363], ["Sb", "4e", 0.3255, 0.1673, 0.6241], ["Sb", "4e", 0.321, 0.5996, 0.2859]], "relaxed_in": "BLYP", "starting_structure": "a measured one from the Crystallography Open Database", "before_relaxation": {"space_group": "P2_1/c", "cell": {"a": 7.156, "b": 6.917, "c": 13.355, "beta": 115.17}, "sites": [["K", "4e", 0.2189, 0.101, 0.3318], ["K", "4e", 0.2395, 0.6668, 0.5317], ["Sb", "4e", 0.3191, 0.1662, 0.6231], ["Sb", "4e", 0.3222, 0.6009, 0.2865]]}}, "measured": ["Measured at an unlisted temperature: a = 7.156 Å, b = 6.917 Å, c = 13.355 Å and β = 115.17° (Zeitschrift für Kristallographie 155, 307, 1981; COD 8103558). The relaxed volume is 13.2% larger. In the measured cell, the relaxed fractional coordinates put every atom within 0.07 Å of its measured place."], "notes_on_the_results": {"notes": ["Relaxed KSb: space group P2_1/c, 16 atoms in the primitive cell, 42.34 Å³ per atom, 3.15 g/cm³", "Neighbours: K1 has 6 Sb at 3.65 to 3.85 Å and 3 K (1 at 4.00, 1 at 4.21 and 1 at 4.58 Å) [1 more Sb at 4.36 Å]. K2 has 7 Sb at 3.67 to 4.43 Å and 4 K at 4.00 to 4.58 Å [1 more Sb at 4.76 Å]. Sb1 has 2 Sb at 2.93 and 2.97 Å (110° apart) and 6 K at 3.66 to 4.08 Å [1 more K at 4.43 Å]. Sb2 has 2 Sb at 2.93 and 2.97 Å (113° apart) and 6 K at 3.65 to 3.81 Å [1 more K at 4.36 Å].", "Formation energy: −0.518 eV per atom, from bcc K (space group Im-3m) and rhombohedral Sb (space group R-3m).", "Magnetism: no moments survive from a start with parallel spins.", "Band gap (BLYP): 0.61 eV, indirect, from a point near k = (0.14, 0, 0.21) to a point near k = (0.26, 0, −0.05). At their nearest, the two edges' k-points lie 0.13 Å⁻¹ apart. The least direct gap is 0.62 eV, at a point near k = (0.23, 0, −0.02). Here k is in the reciprocal axes of the conventional cell."]}, "run_times": {"this_calculation": ["BLYP single point (16 atoms, 18 k-points, spin-polarised): 34 s on 4 vCPUs (Intel Xeon).", "BLYP relaxation, 2 runs (16 atoms): 8 s (60 k-points, 2 steps) and 13 s (36 k-points, 8 steps) on 16 vCPUs (AMD EPYC).", "BLYP single point with band energies, 2 runs (16 atoms, 36 k-points): 8 s (bands at 30 k-points) and 15 s (bands at 72 k-points) on 16 vCPUs (AMD EPYC).", "Together these used 14 vCPU-minutes."]}}